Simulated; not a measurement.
{"material": "amorphous B₆₉H₂₄N₇ at 2.274 g/cm³", "family": "covalent amorphous films", "design": {"base": "B", "second": "H", "second_percent": 24, "third": "N", "third_percent": 7, "fourth": null, "fourth_percent": 0, "packing": 99}, "nominal_atomic_percent": {"B": 69.0, "H": 24.0, "N": 7.0}, "method": "One cell of this glass, which learned potentials quenched from the melt and DFT then relaxed. One cell's values scatter about the glass's. Springs hindered gas molecules from forming while it was hot, and where there is Si they also hinder any O from bonding to C or H. The density is an input. So fast a quench leaves far more dangling bonds than a real film has, and the composition may really crystallise or unmix. VASP then calculated the cells in r²SCAN+rVV10 at one k-point, without spin. A cell counts as relaxed if no force is over 0.15 eV/Å. A learned potential proposes how the ions follow a strain or a field, and directions in which it slides are pinned. That can leave one cell's modulus a fifth too high. The moduli are Voigt's averages, an upper bound. Neighbours are counted within 0.4 Å of the sum of their covalent radii but not across four-membered rings, and their means are over the atoms other than hydrogen. The mean bond length averages each kind of bond's median, and leaves out bonds to hydrogen. The formation energy is from the elements' crystals and molecules, whose runs had their own cutoff and k-meshes, with no correction. The electrons' responses are plain r²SCAN's. The spectrum is of independent electrons on a finer mesh, with the empty bands raised by HSE06's shift. The index is at 633 nm, from ε∞ in a finite field, with that spectrum's dispersion. A defect's absorption can pull a cell's index below √ε∞.", "check_against_measurements": {"summary": "Against measurements on deposited films, at their measured densities, this method's mean error, and its root-mean-square error in a change, were: Young's modulus 15% high and 31% (9 cases, and 4 with no value); index 31% high and 76% (10 cases, and 7 with no value); dielectric constant κ 4% low and 23% (13 cases, and 1 with no value). Over amorphous materials of all sorts, they were 1% high and 2% for 50 bond lengths, and 1% high and 13% for 53 coordination numbers. The index did no better than predicting no change. No formation energy or thermal conductivity was compared.", "properties": {"Young's modulus": {"bar": "missed, with an error in a change of 31%, against a bar of 22% and 143% for predicting no change", "least_change_taken_as_resolved": "37%"}, "dielectric constant κ": {"bar": "missed, with an error in a change of 23%, against a bar of 15% and 40% for predicting no change", "least_change_taken_as_resolved": "27%"}, "mean bond length": {"bar": "missed, with an error in a change of 2.7% among films, against a bar of 2% and 22% for predicting no change", "least_change_taken_as_resolved": "4%"}, "mean coordination number": {"bar": "missed, with an error in a change of 13% (15% among films), against a bar of 10% and 69% for predicting no change", "least_change_taken_as_resolved": "17%"}}, "failed": {"refractive index": "an error in a change of 76%, against a bar of 3.5% and 18% for predicting no change"}}, "caution": "Some of these results are doubtful; see the notes after them.", "atoms_in_the_cell": {"B": 84, "H": 29, "N": 9}, "density_g_per_cm3": 2.274, "youngs_modulus_gpa": 294.62, "mean_coordination": 5.667, "mean_bond_length_angstrom": 1.754, "formation_energy_ev_per_atom": 0.036, "pressure_gpa": 10.345, "bulk_modulus_gpa": 175.221, "shear_modulus_gpa": 120.769, "failures": [], "structure_from_the_learned_potential": {"cubic_cell_side_angstrom": 9.191, "positions_angstrom": {"B": [[2.039, 0.292, 0.916], [6.605, 1.538, 0.43], [3.041, 1.409, 2.852], [8.271, 1.696, 4.973], [4.855, 3.463, 3.231], [1.946, 0.051, 7.054], [7.624, 0.251, 9.007], [5.041, 5.584, 0.134], [4.45, 1.879, 3.594], [6.973, 4.289, 5.998], [2.748, 8.935, 5.234], [0.241, 1.111, 3.764], [6.489, 5.707, 8.362], [1.122, 3.571, 4.791], [7.167, 3.083, 4.588], [1.278, 1.751, 6.849], [3.129, 1.377, 4.588], [6.578, 0.891, 2.566], [6.679, 5.244, 2.659], [4.353, 8.352, 8.912], [1.211, 8.891, 4.116], [2.759, 4.011, 5.528], [1.923, 4.998, 4.423], [4.167, 3.017, 4.883], [2.567, 5.354, 2.932], [8.124, 2.842, 8.131], [1.158, 8.407, 5.739], [3.739, 2.847, 2.0], [6.953, 4.118, 7.768], [7.468, 1.357, 7.554], [8.378, 1.073, 2.501], [8.989, 9.189, 4.969], [4.759, 6.815, 8.148], [8.694, 3.319, 5.364], [7.276, 2.288, 1.868], [3.757, 4.717, 4.18], [7.755, 6.805, 7.557], [6.085, 8.502, 1.896], [8.523, 1.585, 0.872], [8.54, 5.171, 1.065], [4.972, 7.366, 2.539], [1.751, 2.628, 8.381], [5.395, 8.465, 7.588], [5.952, 9.055, 0.27], [0.174, 2.865, 0.021], [7.407, 4.028, 1.725], [0.233, 0.259, 6.736], [8.673, 9.081, 1.163], [7.323, 9.012, 5.467], [7.212, 6.07, 5.888], [5.184, 5.813, 1.867], [7.349, 7.989, 0.816], [4.843, 7.206, 4.276], [5.712, 2.902, 5.599], [4.117, 6.944, 0.851], [2.138, 2.422, 5.499], [2.491, 4.185, 1.742], [2.749, 1.454, 7.542], [7.683, 6.553, 4.304], [1.486, 8.181, 8.742], [6.454, 7.531, 4.972], [1.598, 2.055, 3.848], [1.326, 1.99, 0.808], [0.072, 6.189, 8.091], [5.905, 1.621, 6.782], [1.984, 2.629, 2.22], [6.641, 5.333, 0.89], [5.531, 3.364, 7.182], [6.534, 1.465, 5.012], [8.46, 3.953, 6.917], [4.419, 8.573, 1.464], [7.991, 8.821, 7.341], [7.77, 6.462, 0.075], [6.431, 2.507, 8.273], [1.306, 4.031, 3.073], [6.715, 7.82, 6.678], [4.034, 4.632, 2.39], [2.882, 9.139, 8.56], [3.656, 0.811, 6.322], [8.804, 2.149, 6.681], [6.579, 3.588, 3.131], [7.853, 8.132, 4.065], [7.624, 8.686, 2.514], [2.845, 1.589, 9.176]], "H": [[0.973, 7.668, 1.426], [0.986, 7.263, 5.943], [2.76, 8.581, 2.662], [4.35, 4.67, 9.055], [4.364, 2.98, 9.189], [0.767, 5.289, 6.399], [4.767, 5.654, 5.752], [5.369, 0.058, 3.999], [2.195, 4.576, 0.679], [2.107, 6.466, 7.828], [0.135, 4.128, 0.477], [3.764, 7.369, 6.044], [1.13, 4.39, 7.682], [1.301, 8.017, 3.316], [6.522, 4.033, 0.776], [5.665, 5.304, 4.47], [7.728, 5.916, 3.196], [2.857, 6.965, 4.787], [0.176, 4.137, 2.775], [2.94, 4.557, 6.566], [1.363, 5.975, 4.798], [2.297, 3.679, 8.253], [4.864, 1.615, 0.659], [2.369, 6.48, 2.661], [3.93, 6.326, 7.426], [4.486, 3.841, 7.413], [8.451, 6.095, 5.201], [0.089, 5.761, 1.773], [2.983, 6.637, 0.872]], "N": [[3.548, 7.657, 5.084], [4.957, 0.478, 6.811], [4.755, 5.697, 4.732], [4.045, 2.254, 0.646], [0.829, 8.523, 0.879], [5.677, 1.012, 3.783], [3.101, 0.109, 2.018], [1.319, 6.843, 8.334], [0.36, 4.94, 7.271]]}}, "structure_relaxed_by_dft": {"cubic_cell_side_angstrom": 9.191, "positions_angstrom": {"B": [[2.109, 0.168, 0.937], [6.689, 1.565, 0.426], [2.993, 1.427, 2.874], [8.277, 1.672, 4.969], [4.861, 3.472, 3.191], [1.965, 0.047, 6.998], [7.576, 0.205, 9.011], [4.954, 5.855, 0.014], [4.446, 1.92, 3.624], [7.061, 4.277, 5.926], [2.715, 8.965, 5.253], [0.271, 1.097, 3.778], [6.521, 5.747, 8.324], [1.111, 3.641, 4.819], [7.176, 3.14, 4.547], [1.281, 1.783, 6.877], [3.106, 1.41, 4.598], [6.589, 0.899, 2.593], [6.594, 5.341, 2.596], [4.388, 8.165, 8.907], [1.176, 8.843, 4.135], [2.757, 4.071, 5.537], [1.901, 5.059, 4.448], [4.135, 3.02, 4.911], [2.509, 5.345, 2.916], [8.12, 2.863, 8.142], [1.114, 8.39, 5.8], [3.687, 2.843, 2.008], [6.918, 4.149, 7.729], [7.483, 1.291, 7.503], [8.397, 1.062, 2.509], [8.983, 9.159, 4.988], [5.186, 6.905, 7.726], [8.693, 3.346, 5.332], [7.288, 2.304, 1.872], [3.698, 4.761, 4.159], [7.846, 6.827, 7.538], [6.091, 8.501, 1.909], [8.53, 1.586, 0.889], [8.723, 5.015, 0.944], [4.977, 7.333, 2.593], [1.762, 2.58, 8.408], [5.369, 8.624, 7.625], [5.941, 8.999, 0.305], [0.177, 2.85, 0.026], [7.412, 4.144, 1.644], [0.103, 0.302, 6.709], [8.684, 9.072, 1.199], [7.33, 9.024, 5.499], [7.301, 6.042, 5.841], [5.063, 5.779, 1.791], [7.394, 7.951, 0.846], [4.849, 7.206, 4.303], [5.702, 2.937, 5.605], [4.082, 6.982, 1.092], [2.11, 2.482, 5.518], [2.426, 4.162, 1.758], [2.724, 1.395, 7.566], [7.647, 6.546, 4.23], [1.557, 8.011, 8.919], [6.433, 7.524, 4.993], [1.556, 2.131, 3.899], [1.318, 1.967, 0.826], [0.076, 6.046, 8.274], [5.895, 1.656, 6.762], [1.955, 2.618, 2.233], [6.499, 5.381, 0.842], [5.491, 3.342, 7.222], [6.517, 1.524, 5.006], [8.492, 3.911, 6.905], [4.459, 8.568, 1.475], [7.851, 8.728, 7.362], [7.793, 6.432, 0.064], [6.428, 2.486, 8.257], [1.276, 4.037, 3.095], [6.592, 7.632, 6.708], [3.98, 4.623, 2.385], [2.885, 9.023, 8.565], [3.649, 0.858, 6.348], [8.815, 2.146, 6.69], [6.585, 3.632, 3.066], [7.85, 8.136, 4.092], [7.612, 8.693, 2.54], [2.808, 1.486, 0.03]], "H": [[0.974, 7.678, 1.636], [1.025, 7.24, 6.07], [2.817, 8.559, 2.722], [4.174, 5.045, 8.824], [4.225, 2.976, 9.146], [0.761, 5.332, 6.475], [4.751, 5.624, 5.739], [5.351, 0.07, 4.036], [2.196, 4.572, 0.679], [2.121, 6.341, 7.904], [0.399, 4.123, 0.469], [3.71, 7.358, 6.034], [1.166, 4.328, 7.69], [1.305, 7.9, 3.417], [6.489, 4.089, 0.699], [5.637, 5.281, 4.452], [7.641, 6.088, 3.013], [2.837, 7.006, 4.734], [0.145, 4.141, 2.818], [2.968, 4.628, 6.573], [1.383, 6.068, 4.8], [2.375, 3.602, 8.309], [4.865, 1.685, 0.648], [2.296, 6.466, 2.63], [4.347, 6.392, 7.054], [4.434, 3.807, 7.466], [8.512, 6.077, 5.022], [0.159, 5.685, 1.707], [2.942, 6.718, 1.005]], "N": [[3.531, 7.677, 5.078], [4.99, 0.475, 6.727], [4.74, 5.691, 4.72], [4.004, 2.242, 0.637], [0.862, 8.477, 0.995], [5.652, 1.02, 3.796], [3.145, 0.084, 2.066], [1.36, 6.714, 8.465], [0.379, 4.887, 7.314]]}}, "notes_on_the_results": {"known_limit": "A later test found that the cells of amorphous B₆₉H₂₄N₇ at 2.274 g/cm³ (a packing of 99) have partly unmixed. On average, B is 89% of the atoms in a cell's richer half and 50% in the other, where a random mix would give about 76% and 62%. The means over the cells may therefore depend on their size, and needn't be a uniform film's. "}, "run_times": ["melt and quenches on learned NEPs in LAMMPS, and an anneal on PET-MAD-S 1.6, 6 runs (120 to 122 atoms): 6,726 to 7,407 s each on 4 vCPUs (AMD EPYC).", "r²SCAN+rVV10 relaxation in VASP, 6 runs (120 to 122 atoms): 599 to 1,085 s each on 16 vCPUs (AMD EPYC, Intel Xeon).", "r²SCAN response to a field in VASP, with no result, 2 runs: 1,529 to 2,334 s each on 16 vCPUs (AMD EPYC).", "r²SCAN+rVV10 elastic constants in VASP, 6 runs (120 to 122 atoms): 883 to 1,505 s each on 16 vCPUs (AMD EPYC).", "HSE06 levels in VASP, 4 runs (120 to 122 atoms): 39 to 93 s each on 16 vCPUs (AMD EPYC, Intel Xeon).", "r²SCAN optical spectrum in VASP, 4 runs (120 to 122 atoms): 169 to 318 s each on 16 vCPUs (AMD EPYC, Intel Xeon).", "r²SCAN response to a field in VASP, 2 runs (120 to 122 atoms): 695 to 881 s each on 16 vCPUs (AMD EPYC).", "r²SCAN+rVV10 force constants in VASP, with no result: 676 s on 16 vCPUs (AMD EPYC).", "r²SCAN+rVV10 force constants in VASP (122 atoms): 1,094 s on 16 vCPUs (Intel Xeon)."]}